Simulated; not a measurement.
{"formula": "SrAgScTe2Se", "space_group": "Cmcm", "property": "orbital make-up of the electronic states", "method": {"name": "r²SCAN+rVV10, with Löwdin's projections of the states", "program": "our DFT code", "known_error": "In our tests on 61 crystals, our DFT code and VASP agreed within 0.05 eV on a centre and 1 point on a share nine times in ten, but another choice of orbitals often changes a share by 10 to 60% of itself, and typically moves a centre by 0.1 eV, or by 0.3 for an early metal's d and 0.7 for a metal's p."}, "notes": ["Our DFT code projects the states on free atoms' orbitals, made orthogonal by Löwdin's method, and our own script averages over energy, so counts and shares are approximate.", "A shell's centre is the mean energy of the middle 80% of its filled states, over all its element's atoms, and its marks are the means around their 10% and 90% points. Its count includes its share of the bonds, so a formally empty shell has one too.", "Energies are from the valence-band top, and states are counted down to −12 eV, or −17 for Sc 3d, Te 5s, Te 5p and Se 4p. A shell may have gaps between its marks, so its centre is a mean and needn't be a level. Weight in a distant band can pull a mark far out, and the centre too.", "The shares of the highest filled and the lowest empty state are means over any states that are degenerate with them. Those within 0.3 eV can differ, since a flatter band nearby can outweigh that state.", "The rest of the states lies in shells that aren't named, such as most elements' outer s, or in no orbital, as between the atoms. Most metals' empty p shells aren't projected on, so their neighbours' counts and shares take in part of that weight.", "The empty d shell of Sr is projected on for the shares, and not for the counts.", "The d shells of Sr and Sc are wide enough to take in part of the neighbours' states, so their weight in the filled states can be too high.", "These states are calculated without spin–orbit coupling, which would split Se 4p and Te 5p.", "The remaining notes are on the crystal's structure and ground state.", "r²SCAN+rVV10 puts Cu's and Ag's filled d levels too high, so such a compound's gap is typically 0.6 to 1.1 eV too narrow, and can close.", "With spin–orbit coupling a gap in r²SCAN+rVV10 is usually too narrow, so it needn't be nearer the real one than the gap without."], "values": {"filled_shells": {"Ag 4d": {"electrons_per_atom": 9.8, "centre_eV": -4.53, "lower_mark_eV": -5.2, "upper_mark_eV": -2.3}, "Sc 3d": {"electrons_per_atom": 1.7, "centre_eV": -2.52, "lower_mark_eV": null, "upper_mark_eV": -1.1}, "Te 5s": {"electrons_per_atom": 1.8, "centre_eV": -11.04, "lower_mark_eV": -11.4, "upper_mark_eV": -8.9}, "Te 5p": {"electrons_per_atom": 4.9, "centre_eV": -2.46, "lower_mark_eV": -4.6, "upper_mark_eV": -0.9}, "Se 4p": {"electrons_per_atom": 5.0, "centre_eV": -3.11, "lower_mark_eV": -5.2, "upper_mark_eV": -1.1}}, "shares_within_0.3_eV_of_the_valence_band_top_percent": {"Te 5p": 55, "Se 4p": 27, "Ag 4d": 10, "Sc 3d": 3, "Sr 4d": 1, "the rest": 2}, "shares_within_0.3_eV_of_the_conduction_band_bottom_percent": {"Sc 3d": 75, "Sr 4d": 10, "Te 5p": 5, "Se 4p": 1, "Ag 4d": 1, "Te 5s": 1, "the rest": 7}, "shares_of_the_highest_filled_state_percent": {"Te 5p": 56, "Se 4p": 32, "Ag 4d": 11, "the rest": 1}, "shares_of_the_lowest_empty_state_percent": {"Sc 3d": 69, "Sr 4d": 16, "Te 5p": 2, "Ag 4d": 2, "Se 4p": 2, "the rest": 9}}, "structure": {"cell": {"a": 4.272, "b": 14.241, "c": 10.626}, "sites": [["Ag", "4c", 0, 0.4746, 0.25], ["Sr", "4c", 0, 0.7423, 0.25], ["Sc", "4a", 0, 0, 0], ["Te", "8f", 0, 0.3587, 0.046], ["Se", "4c", 0, 0.08, 0.25]], "relaxed_in": "r²SCAN+rVV10", "starting_structure": "a calculated one from the Open Quantum Materials Database"}, "ground_state": {"method": "r²SCAN+rVV10", "program": "our DFT code", "energy_above_hull_meV_per_atom": 67, "magnetic_order": "none"}, "notes_on_the_results": {"notes": ["Part of Sc 3d lies far down, among the s bands, which pull its lower mark down to −7.1 eV, so that isn't given as a value."]}, "run_times": {"this_property": ["Our DFT code, r²SCAN+rVV10 single point with density of states, 2 runs (12 atoms, 147 k-points, 1,176-point k-mesh for the density of states): 47 s each on 16 vCPUs (AMD EPYC).", "Of these, the runs added for the analysis of the shells (methods run: r²SCAN+rVV10) used 13 vCPU-minutes.", "Of these, the runs added for the analysis of the band edges (methods run: r²SCAN+rVV10) used 13 vCPU-minutes.", "A calculation may also rest on runs that weren't added for it."]}}